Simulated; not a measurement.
{"formula": "K4La3US8", "space_group": "R-3m", "property": "band gap", "method": {"name": "HSE06, without phonons or spin–orbit coupling", "program": "dft", "known_error": "We have no test on such magnets, and in our tests on four magnetic dioxides of actinides HSE06 missed the measured gap by 0.3 eV on average."}, "notes": ["Spin–orbit coupling, which is left out, splits a partly filled f shell, and may change this gap markedly.", "The remaining notes are on the crystal's structure and ground state.", "A partly filled 5f shell has several states in r²SCAN, and a calculation can end in one that is up to 0.1 eV per atom above the lowest, with another gap and another ranking of the magnetic orders.", "The ground state's moments on uranium are the spins alone, without the orbital moments that spin–orbit coupling brings. The real moments on uranium, and their order, may be quite different, or they may vanish.", "r²SCAN puts the filled 5f levels of uranium too high and the empty ones too low, so the real gap may be much wider than r²SCAN's.", "r²SCAN+rVV10 can choose the wrong magnetic order, or give one to a crystal that really has none."], "caution": "The crystal's structure or ground state is in some doubt; see the notes after the results.", "values": {"band_gap_eV": 1.13, "gap_type": null, "least_direct_gap_eV": null, "band_gap_with_spin_orbit_eV": null}, "structure": {"cell": {"a": 8.475, "c": 21.807}, "sites": [["K", "3a", 0, 0, 0], ["K", "9e", 0.5, 0, 0], ["La", "9d", 0.5, 0, 0.5], ["U", "3b", 0, 0, 0.5], ["S", "6c", 0, 0, 0.2378], ["S", "18h", 0.1634, 0.8366, 0.5702]], "relaxed_in": "r²SCAN+rVV10", "starting_structure": "a calculated one from the Alexandria database"}, "ground_state": {"method": "r²SCAN+rVV10", "program": "dft", "energy_above_hull_meV_per_atom": 4, "band_gap_eV": 0.39, "band_gap_with_spin_orbit_eV": 0.28, "magnetic_order": "antiferromagnetic", "kind_of_order_is_decided_in_this_method": false}, "notes_on_the_results": {"notes": ["Whether the gap is direct is left open, since the calculated cell, of 32 atoms, is nearly 8 copies of a smaller one, whose bands it folds together.", "HSE06 with spin–orbit coupling isn't set up here for magnets. The change that the coupling makes in r²SCAN+rVV10 would leave a gap of 1.02 eV, but what it does to this partly filled shell there needn't hold in HSE06.", "The remaining notes are on the crystal's structure and ground state.", "The magnetic order is undecided, since the lowest states are too close to rank with confidence. The spins lie 8.5 Å or more apart and hardly couple, so they would be paramagnetic at all but the lowest temperatures.", "The gap depends on the order: in r²SCAN+rVV10 and on the same k-points, another state, with a net moment of 3.0 μB per formula unit, has a gap that is 0.10 eV narrower.", "The ground state's band edges weren't searched for again with spin–orbit coupling, so its gap with that may be too wide."]}, "run_times": {"this_property": ["HSE06 single point with band energies, 2 runs (32 atoms, 8 k-points, bands at 5 k-points, spin-polarised): 20 min each on 32 vCPUs (Intel Xeon).", "PBEsol+U single point, 2 runs (32 atoms, 4 k-points, spin-polarised): 59 s to 15 min each on 4 vCPUs (Intel Xeon).", "PBEsol+U search for the lowest filling of the orbitals (32 atoms, 4 k-points, spin-polarised, light settings): 13 min on 4 vCPUs (Intel Xeon).", "Together these used 24 vCPU-hours."]}}